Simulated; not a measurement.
{"title": "A matched pair for the selective deposition of Ga₂O₃: GaCl₃, with no inhibitor, on TiN(100) and on SiO₂", "precursor": "GaCl₃ [gallium trichloride]", "series": ["Selective deposition: each precursor, with no inhibitor, on two surfaces. The first is bare TiN(100), and the second is amorphous SiO₂ with 4.1 OH per nm²"], "method": "Plane-wave PAW DFT, on periodic slabs. Learned potentials quenched any glass and proposed the poses and paths, and r²SCAN+rVV10 refined the lowest, so it gives the structures, bond lengths and charges. The other functionals' energies are single points on those structures, with hybrids only where the slab has a gap. A lower pose or path may exist, and only a few sorts of first reaction were searched.", "known_errors": "Such calculations failed our test of whether they predict a measured selectivity. A kinetic rule, which we fixed beforehand, turned their energies into a call of growth on one surface, on the other, or with no selectivity. It was right for 22 of 50 published cases (44%), where always saying “no selectivity” is right for 25. Of the 25 selective cases it got 6 and had 3 backwards, and it called 9 of the other 25 selective. Where all the functionals agreed it was right for 19 of 38. On 24 further cases it got 11, as does that same guess. This tests the slabs, the energies and that rule together, and says nothing of any one energy's accuracy. The simpler comparisons of rates that are given here weren't tested themselves, and neither they nor the methods' agreement should be read as a forecast of whether or where a film grows. Each surface is one small, ideal patch, which is taken to stay as it is. A rate is that of the most reactive site that was found, however scarce, so a face with few such sites can seem as reactive as one with many. Steps, grain boundaries, dirt, later reactions, the precursor's decomposition in the gas and the growth of nuclei are left out, so a ratio of first steps' rates isn't a film's selectivity. This method's transition states missed our check against measurements: r²SCAN+rVV10 put 18 of 19, mostly of small molecules on silicon and metals, lower against the gas than experiments do, and was off by 0.38 eV on average (76% of their mean size, or 3.7 decades in a rate at 250 °C), and rev-vdW-DF2 by 0.30 eV (59%). A second check judged r²SCAN+rVV10's mean errors by pass marks that we fixed beforehand. Its measurements are mostly of small molecules, and its desorptions mostly of weakly bound ones, near 200 K. The 55 free-energy barriers to desorption from metals were 22% off, mostly too high, which passes, but is no better than guessing one value for all (rev-vdW-DF2 was 30% off, mostly too low, and misses). Without Au and Ag r²SCAN+rVV10's error is 32%, which would miss. The 31 on bare oxides and graphite were 18% off, which passes (rev-vdW-DF2 was 29% off, and misses). The 20 prefactors of desorption were 1.5 decades off, mostly too high, which only just passes, but is no better than guessing one value for all. The 16 free-energy barriers to a first reaction on metals were 26% off, mostly too low, which misses (rev-vdW-DF2 was 26% off, mostly too low, and misses). The 14 free-energy barriers to a layer's decomposition on metals were 51% off, mostly too high, which misses, and is no better than guessing one value for all (rev-vdW-DF2 was 50% off, and misses). The worst was four times too high, in a perfect layer that left its fragments no free site, and 3 more layers gave no value. The 10 chances that a precursor reacts at a collision were 4.2 decades off, too high in 8, which misses, and is no better than guessing one value for all (rev-vdW-DF2 was 4.0 decades off, too high in 8, and misses). About half of those references are our estimates from the dose that saturates a face, whereas the calculation is for its best site. The 12 chances that H₂ or CH₄ reacts at a collision with a metal were 1.6 decades off, too high in 12, which passes (rev-vdW-DF2 was 1.0 decades off, too high in 10, and passes). The 43 full layers' densities were 27% off, which misses. On metals the outcome was right for 42 of 43 molecules that react on heating, and 18 of 27 that leave whole, which misses. Another 5 of its slowest cases hadn't ended. No rate was checked for a precursor of Mo, Ru or Hf, on a native oxide, or for any precursor on a layer. The SiO₂ slab isn't in its lowest form. The values here count from the slab as it was prepared, unless they say otherwise.", "definitions": "Energies are electronic ones, in eV, with no zero-point term. A binding energy, a top and a reaction energy count from the surface and the molecule apart, and are negative where they lie lower. A reaction's top is its highest saddle, or what stands in for one, and its products may lie higher still. Its barrier is that top above the whole molecule's bound state, as it's given. No barrier was searched between that state and the gas or a path's start, so the desorption barrier is taken as the binding's size. A reaction's values are those of the site where its path was followed, and its product may lie lower at another. A table of the fastest reaction's rates takes each method's own fastest at each temperature. A star marks what is bound to the surface, and ·H a molecule or ligand that has taken up a hydrogen.", "rates": {"about": "Rates are by transition-state theory, from each named method's energies on r²SCAN+rVV10's structures, with a value for each temperature. The spread is the range of the methods' logarithms. rev-vdW-DF2 and optB88-vdW are close kin, so their agreement shows little. Gases are ideal, with their translation, rigid rotation, symmetry number and spin. Calculated vibrations are r²SCAN+rVV10's harmonic ones, of the whole molecule and of the surface's light atoms that it engages. A small imaginary one counts as real, and any under 50 cm⁻¹ is raised to that. Every site is taken to cover 0.2 nm², to match the calculated one, to ignore its neighbours and to trap each molecule that strikes it while it's empty. Desorption follows from that by detailed balance. “At once” marks a constant over kT/h, about 10¹³ s⁻¹, where this theory fails and no spread is given. A reaction's rate is how fast an unreacted site is converted for good, if that were its only reaction. A product can fall back until its by-product leaves, or until a further step uses it up, which is assumed to take a second. Only the time that a site spends unreacted is counted, so a rate can exceed that step's. The rate includes the wait for a molecule, so it can't exceed the collisions, and methods that all reach that limit may still differ on the barrier. Tunnelling, other conformers and a weakly bound molecule's free gliding are left out, so the spread isn't the whole error. These are single steps on an ideal face, and not rates of growth.", "celsius": [150, 250, 350], "pressures_Pa": {"precursor": 10}}, "surfaces": {"TiN(100)": {"is": "bare TiN(100)", "work_function_eV": {"r²SCAN+rVV10": 2.79}}, "SiO₂": {"is": "amorphous SiO₂ with 4.1 OH per nm²", "note": "This is one patch of 1.5 nm² of one glass, whose sites differ from each other and from other patches'. It has strained small rings, and hollows about 5 Å deep.", "slab's_band_edges_from_the_vacuum_eV": {"r²SCAN+rVV10": {"highest_filled": -8.15, "lowest_empty": -1.93}, "HSE06-D3(BJ)": {"highest_filled": -9.09, "lowest_empty": -1.75}}}}, "precursor_on_the_clean_surfaces": {"TiN(100)": {"cell": "1.16 nm², 104 atoms before the gas, 3×3 k-points and 510 eV", "doubts": ["Some of these results are doubtful; see the notes after them."], "whole_molecule": {"held_by": "3 bonds between its Cl and the face's Ti", "shortest_distances_Å": {"its Cl to the face's Ti": 2.44}, "its_most_stretched_bond": "Ga–Cl, by 27%", "bader_charge_of_the_bound_molecule_e": -1.44, "binding_energy_eV": {"r²SCAN+rVV10": -3.41, "rev-vdW-DF2": -3.25, "optB88-vdW": -3.56, "spread": "0.31 eV (9%)"}, "vibrations": "calculated", "desorption": {"log10_prefactor_per_second_at_250_C": 16.2, "log10_rate_constant_per_second": {"r²SCAN+rVV10": [-23.3, -15.7, -10.6], "rev-vdW-DF2": [-21.4, -14.2, -9.3], "optB88-vdW": [-25.0, -17.1, -11.8], "spread": [3.6, 2.9, 2.5]}}}, "fastest_reaction_by_r²SCAN+rVV10_at_250_C": {"equation": "GaCl₃ → GaCl₂* + Cl*", "doubts": ["Some of these results are doubtful; see the notes after them."], "sort": "scission of its Ga–Cl bond", "lengths_at_its_top_Å": {"Ga–Cl, parting": 4.33}, "bader_charge_of_the_gas's_atoms_at_its_end_e": -1.38, "barrier_eV": {"r²SCAN+rVV10": 0.36, "rev-vdW-DF2": 0.45, "optB88-vdW": 0.5, "spread": "0.14 eV (39%)"}, "top_eV": {"r²SCAN+rVV10": -3.05, "rev-vdW-DF2": -2.8, "optB88-vdW": -3.06, "spread": "0.26 eV (9%)"}, "reaction_energy_eV": {"r²SCAN+rVV10": -3.52, "rev-vdW-DF2": -3.26, "optB88-vdW": -3.54, "spread": "0.28 eV (8%)"}, "vibrations": "calculated", "log10_prefactor_per_second_at_250_C": 11.8, "notes_on_the_results": {"doubts": ["By r²SCAN+rVV10 at 250 °C its product mostly falls back, so its rate rests on the assumed further step, and would be higher if that is quicker, as when its parts move apart on the metal or one of them desorbs.", "One of its bonds parts where no saddle was located, so its saddle is that of another stage."]}}, "log10_rate_of_the_fastest_reaction_per_site_per_second": {"r²SCAN+rVV10": [1.0, 0.8, 0.6], "rev-vdW-DF2": [-0.2, -0.2, -0.2], "optB88-vdW": [-0.5, -0.5, -0.5], "spread": [1.5, 1.3, 1.1]}, "notes_on_the_results": {"doubts": ["The bound molecule has a bond far longer than in the gas (Ga–Cl, by 27%), so it's only loosely called whole."]}}, "SiO₂": {"cell": "1.45 nm², 101 atoms before the gas, 1×1 k-points and 540 eV", "whole_molecule": {"held_by": "1 bond between its Ga and the face's O and 1 hydrogen bond between its Cl and the face's H", "shortest_distances_Å": {"its Ga to the face's O": 1.99, "its Cl to the face's H": 2.29}, "its_most_stretched_bond": "Ga–Cl, by 4%", "bader_charge_of_the_bound_molecule_e": -0.07, "binding_energy_eV": {"r²SCAN+rVV10": -1.38, "rev-vdW-DF2": -1.14, "optB88-vdW": -1.25, "HSE06-D3(BJ)": -1.35, "ωB97M-V": -1.32, "spread": "0.24 eV (17%)"}, "vibrations": "calculated", "desorption": {"log10_prefactor_per_second_at_250_C": 16.9, "log10_rate_constant_per_second": {"r²SCAN+rVV10": [1.5, 4.5, 6.5], "rev-vdW-DF2": [4.4, 6.8, 8.4], "optB88-vdW": [3.0, 5.7, 7.5], "HSE06-D3(BJ)": [1.8, 4.7, 6.7], "ωB97M-V": [2.2, 5.1, 7.0], "spread": [2.9, 2.3, 1.9]}}}, "fastest_reaction_by_r²SCAN+rVV10_at_250_C": {"equation": "O–H* + GaCl₃ → O–GaCl₂* + HCl", "sort": "exchange of its Cl with the face's O–H", "lengths_at_its_top_Å": {"O–H, parting": 1.38, "H–Cl, forming": 1.42, "Ga–O, forming": 1.86}, "barrier_eV": {"r²SCAN+rVV10": 0.8, "rev-vdW-DF2": 0.79, "optB88-vdW": 0.8, "HSE06-D3(BJ)": 0.89, "ωB97M-V": 0.94, "spread": "0.15 eV (19%)"}, "top_eV": {"r²SCAN+rVV10": -0.58, "rev-vdW-DF2": -0.35, "optB88-vdW": -0.45, "HSE06-D3(BJ)": -0.46, "ωB97M-V": -0.38, "spread": "0.23 eV (40%)"}, "reaction_energy_with_the_by_product_in_the_gas_eV": {"r²SCAN+rVV10": -0.2, "rev-vdW-DF2": -0.03, "optB88-vdW": -0.12, "HSE06-D3(BJ)": -0.16, "ωB97M-V": -0.19, "spread": "0.17 eV (85%)"}, "desorption_barrier_of_the_by_product_eV": {"r²SCAN+rVV10": 0.4, "rev-vdW-DF2": 0.33, "optB88-vdW": 0.37, "HSE06-D3(BJ)": 0.34, "ωB97M-V": 0.3, "spread": "0.10 eV (25%)"}, "vibrations": "calculated", "log10_prefactor_per_second_at_250_C": 11.9}, "log10_rate_of_the_fastest_reaction_per_site_per_second": {"r²SCAN+rVV10": [2.8, 4.1, 3.8], "rev-vdW-DF2": [3.1, 2.7, 2.2], "optB88-vdW": [3.2, 3.6, 3.0], "HSE06-D3(BJ)": [2.4, 3.6, 3.1], "ωB97M-V": [2.0, 3.0, 2.4], "spread": [1.2, 1.4, 1.6]}}}, "comparison": {"about": "These are calculated steps on ideal slabs, and no forecast of whether or where a film grows, even where the methods agree. A rule that we built on such steps called 22 of 50 published cases of selective deposition rightly (44%), where always saying “no selectivity” gets 25. What follows comes from the same states as the rates above. The precursor's uptake is how often an empty site gains it for at least a second. Where the bound molecule stays that long, every collision is assumed to count, less any that a calculated saddle before that state turns back. Otherwise it's the collisions times the chance of its likeliest reaction that leaves its central atom there. It has a range where a product can fall back or carry that atom off, or where the whole molecule, if it ignored its neighbours, would fill most sites but leaves within a second, as the further step that uses that state up takes a second or no time. Where r²SCAN+rVV10 has a by-product leave within that second, its calculated exit is the further step, and gives no range.", "log10_of_the_precursor's_uptake_on_TiN(100)_over_that_on_SiO₂": {"r²SCAN+rVV10": [0.0, 0.1, 0.4], "rev-vdW-DF2": [1.0, 1.5, 2.0], "optB88-vdW": [0.2, 0.6, 1.2], "spread": [1.0, 1.4, 1.6]}, "at_250_C": "By r²SCAN+rVV10, on TiN(100) the precursor binds by 3.4 eV and stays, and is assumed to be taken up at every collision, which is an upper limit, as any barrier on its way in is left out. On TiN(100) its bound state already has a bond far longer than in the gas, and so is partly reacted. On SiO₂ the precursor is taken up by reacting (O–H* + GaCl₃ → O–GaCl₂* + HCl), at about 10^4 s⁻¹. Its calculated uptake is within tenfold on the two by r²SCAN+rVV10 and optB88-vdW, but at least tenfold faster on TiN(100) by rev-vdW-DF2. It's over 1 s⁻¹ on both by all 3 methods."}, "run_times": {"about": "Measured hours of all the calculations that this pair draws on, most of which other records share. A card is a GPU.", "programs": ["dft", "dft", "PET-MAD-S 1.6.0", "simple-dftd3 1.7"], "r²SCAN+rVV10": {"core_hours": 174.34}, "rev-vdW-DF2": {"core_hours": 19.32}, "optB88-vdW": {"core_hours": 46.01}, "HSE06-D3(BJ)": {"core_hours": 11.56}, "ωB97M-V": {"core_hours": 16.15, "card_hours": 0.01}, "searches, and other runs": {"core_hours": 56.53, "card_hours": 0.04}}}